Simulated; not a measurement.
{"formula": "CsI", "space_group": "Pm-3m", "property": "the elastic constants, and the bulk, shear and Young's moduli", "method": {"name": "small strains, starting from the crystal as relaxed in BEEF-vdW", "program": "VASP 6.6.1", "run_in": "BEEF-vdW", "as_run": ["VASP strained the relaxed crystal, in BEEF-vdW."], "in_general": "The cell is strained slightly along each independent direction, its atoms are relaxed, and the elastic constants are read from the stresses, in the ground state's own method and magnetic order. The moduli are Hill's means for a dense polycrystal at 0 K. They say how a perfect crystal gives at first, and nothing of when it yields or breaks. Our DFT code, VASP or ABINIT gives the forces and stresses, and our own scripts fit the constants to them. Outside our DFT code they also relax the atoms, and they correct VASP's stress for its cutoff."}, "notes": ["VASP strained the relaxed crystal, in BEEF-vdW."], "values": {"bulk_modulus_in_GPa": 9, "shear_modulus_in_GPa": 5, "Young's_modulus_in_GPa": 14}, "structure": {"cell": {"a": 4.731}, "sites": [["Cs", "1a", 0, 0, 0], ["I", "1b", 0.5, 0.5, 0.5]], "relaxed_in": "BEEF-vdW", "starting_structure": "a measured one from the Crystallography Open Database"}, "notes_on_the_results": {"notes": ["Elastic constants in GPa (atoms relaxed under strains of about 1%): C₁₁ = 19.8, C₁₂ = 3.6, C₄₄ = 4.2.", "A polycrystal, by Hill's mean: bulk modulus 9.0 GPa, shear modulus 5.5 GPa, Young's modulus 13.6 GPa, Poisson's ratio 0.25."]}, "run_times": {"this_calculation": ["The learned potential PET-OMat, finite-difference Hessian to precondition DFT's relaxation, 2 runs (2 atoms): 1 s each on 4 vCPUs (AMD EPYC).", "VASP, BEEF-vdW relaxation in a fixed cell for the elastic constants, 2 runs (2 atoms, 256 k-points, 1 step): 24 to 34 s each on 16 vCPUs (AMD EPYC).", "Together these used 16 vCPU-minutes."]}}